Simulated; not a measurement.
{"formula": "HgSe", "space_group": "Pmmn", "property": "band gap", "method": {"name": "HSE06, without phonons or spin–orbit coupling, but for the values that name the coupling", "program": "dft", "known_error": "In our tests on 27 semiconductors to which it gave under 1 eV, HSE06 missed the measured gap by 0.2 eV on average."}, "notes": ["The change that spin–orbit coupling makes to the gap is from HSE06 made self-consistent with it."], "caution": "Some of these results are doubtful; see the notes after them.", "values": {"band_gap_eV": 0.45, "gap_type": "direct", "valence_top_at": "Γ", "conduction_bottom_at": "Γ", "least_direct_gap_eV": 0.45, "band_gap_with_spin_orbit_eV": 0.4, "least_direct_gap_with_spin_orbit_eV": 0.4}, "measured": ["Measured on HgSe (F-43m): band gap 0.0 eV (zero-gap material)."], "structure": {"origin_choice": 2, "cell": {"a": 4.344, "b": 12.876, "c": 5.981}, "sites": [["Hg", "2a", 0.25, 0.25, 0.0054], ["Hg", "4e", 0.25, 0.6089, 0.577], ["Se", "2b", 0.25, 0.75, 0.263], ["Se", "4e", 0.25, 0.064, 0.1987]], "relaxed_in": "r²SCAN+rVV10", "starting_structure": "a calculated one from the Alexandria database"}, "ground_state": {"method": "r²SCAN+rVV10", "program": "dft", "energy_above_hull_meV_per_atom": 77, "band_gap_eV": 0.0, "band_gap_with_spin_orbit_eV": 0.0, "magnetic_order": "none"}, "notes_on_the_results": {"notes": ["In so narrow a gap the coupling may have inverted the bands, which this calculation doesn't check.", "The remaining notes are on the crystal's structure and ground state.", "The crystal's relaxation moved far from the starting structure.", "The crystal lies 77 meV per atom above another structure of this formula, one from the Materials Project in space group P3_221.", "Another structure of this formula, a measured one (COD 9000047) in space group F-43m, lies 53 meV per atom below the crystal.", "The ground state's bands, in r²SCAN+rVV10, touch or overlap only slightly, and that functional can close a real gap."]}, "run_times": {"this_property": ["HSE06 single point with band energies, 6 runs (12 atoms): from 13 s (18 k-points, bands at 2 k-points) to 50 s (64 k-points, bands at 4 k-points) on 16 vCPUs (AMD EPYC), summing to 2.7 min.", "HSE06+SOC single point (12 atoms, 30 k-points): 82 s on 32 vCPUs (AMD EPYC).", "HSE06+SOC single point with band energies (12 atoms, 30 k-points, bands at 5 k-points): 4.0 min on 16 vCPUs (AMD EPYC).", "Together these used 2.5 vCPU-hours."]}}